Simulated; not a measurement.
{"formula": "CaCo2Mn4O12", "space_group": "P1", "property": "band gap", "method": {"name": "HSE06, without phonons or spin–orbit coupling", "program": "dft", "known_error": "In our tests on 44 magnetic insulators of 3d metals, HSE06 missed the measured gap, mostly an edge of absorption, by 0.7 eV on average, and was usually too wide."}, "notes": ["The least direct gap is taken within one spin.", "If this gap lies between the filled and the empty d levels of Co, HSE06 may overstate it, since in pyrite it sets such levels over 1 eV farther apart than GW does (Zhang and Jiang, 2021, Front. Chem. 9, 747972).", "HSE06's band edges were sought on its k-mesh, at points where the ground state's bands lie at or near their edges, and where its own levels pointed to a narrower gap. So a place that symmetry doesn't fix is usually taken from those bands, and is only rough.", "Excitations within a partly filled d shell can absorb light far below this gap.", "Coordinates of k are in the reciprocal axes of the conventional cell.", "The remaining notes are on the crystal's structure and ground state.", "r²SCAN+U+rVV10 can choose the wrong magnetic order, or give one to a crystal that really has none."], "caution": "The crystal's structure or ground state is in some doubt; see the notes after the results.", "structure": {"cell": {"a": 4.897, "b": 4.9, "c": 10.028, "alpha": 80.64, "beta": 84.84, "gamma": 59.98}, "sites": [["Ca", "1a", 0.0059, 0.0043, -0.0018], ["Co", "1a", 0.3348, 0.7696, 0.7226], ["Co", "1a", 0.6769, 0.9152, 0.2735], ["Mn", "1a", 0.0118, 0.2484, 0.2783], ["Mn", "1a", 0.3464, 0.579, 0.2783], ["Mn", "1a", 0.6653, 0.1059, 0.718], ["Mn", "1a", 0.9998, 0.4408, 0.718], ["O", "1a", 0.0167, 0.615, 0.1722], ["O", "1a", 0.0092, 0.8842, 0.3704], ["O", "1a", 0.3359, 0.4685, 0.6253], ["O", "1a", 0.3278, 0.0742, 0.8239], ["O", "1a", 0.3399, 0.9478, 0.1716], ["O", "1a", 0.3424, 0.2174, 0.3709], ["O", "1a", 0.6695, 0.802, 0.6253], ["O", "1a", 0.6718, 0.3974, 0.8246], ["O", "1a", 0.6839, 0.2804, 0.1723], ["O", "1a", 0.6759, 0.5506, 0.3709], ["O", "1a", 1.0023, 0.1355, 0.6258], ["O", "1a", 0.9951, 0.7417, 0.824]], "relaxed_in": "r²SCAN+U+rVV10 (U = 2.3 eV on Co and 1.7 eV on Mn)", "starting_structure": "a calculated one from the Alexandria database"}, "values": {"band_gap_eV": 3.3, "gap_type": "indirect", "valence_top_at": "near k = (0.25, 0, 0.25)", "conduction_bottom_at": "near k = (0.25, −0.31, 0)", "least_direct_gap_eV": 3.55, "least_direct_gap_at": "near k = (0.23, 0.04, 0)", "sizes_of_the_largest_moments_within_atomic_spheres_μB": {"Mn": 2.63}}, "ground_state": {"method": "r²SCAN+U+rVV10", "program": "dft", "energy_above_hull_meV_per_atom": 56, "band_gap_eV": 2.05, "magnetic_order": "ferromagnetic", "kind_of_order_is_decided_in_this_method": false}, "notes_on_the_results": {"notes": ["Both edges belong to the majority spin.", "The remaining notes are on the crystal's structure and ground state.", "The crystal's relaxation moved far from the starting structure.", "The magnetic order is undecided, since the lowest states are too close to rank with confidence."]}, "run_times": {"this_property": ["HSE06 single point with band energies (19 atoms, 50 k-points, bands at 16 k-points, spin-polarised): 2.5 min on 16 vCPUs (AMD EPYC)."]}}